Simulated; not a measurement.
{"property": "core-level binding energies and their shifts (XPS)", "surface": "bare Rh(111)", "species": "Si2Cl6 (hexachlorodisilane), after a reaction on the surface. It is split into 2 × Cl2Si (bonded to the surface's Rh) and 2 × Cl (bonded to the surface's Rh). Within the adsorbate 1 Si–Si and 2 Si–Cl bonds opened.", "structure_from": "r²SCAN+rVV10 in our DFT code relaxed it, after a search with a learned potential. That search was for the whole adsorbate and met this product on the way, so other products may lie lower, and the barrier to it wasn't calculated. In that functional it lies at -5.78 eV from the clean slab and the free adsorbate.", "series": ["Core levels of the products of the adsorption of Si2Cl6 on the close-packed faces of bare metals, changing the metal"], "slab": "The slab was cut from the bulk crystal, with 4 atomic layers. The lowest 2 are held at the bulk's places. Here its cell has 64 Rh, 2 Si and 6 Cl in all, on 0.99 nm², which makes 1.01 of the added species per nm².", "definition": "A binding energy is the energy that takes one electron out of that atom's core shell, with the other electrons relaxed and the nuclei held, as in the main line of an X-ray photoelectron spectrum (XPS). It counts from the Fermi level. For a shift from a gas, the clean face's work function is added. A shift is this line less the other, so that a positive one is a higher binding energy. Its initial-state part is the change in the depth of the shell's Kohn–Sham level without a hole, and its final-state part is the rest, which is negative where the hole is better screened. Satellites, multiplets and vibrations are left out.", "method": "Plane-wave PAW DFT in VASP 6.6.1, in r²SCAN, RPBE and PBEsol, all on that one structure, with a cutoff of 450 eV, real-space projectors, Gaussian smearing of 0.15 eV, a Γ-centred 3×3 mesh, and the Coulomb kernel cut off across the vacuum. The PAW files are Rh, Si_GW and Cl_GW. Each energy is the difference of two self-consistent total energies, with and without the hole (ΔSCF). The hole is spherical and has no spin, and the rest of the core is frozen. The runs have no spin. The electron goes to the Fermi level. Our own classical correction, for a charge and its mirror image with the calculated dipole, takes out the repulsion of the hole's periodic images. Charges are Bader's, from critic2, and count the hole's own. They're only a rough guide to a shift, since a hole makes its atom's basin swell, and the border between two atoms of one element moves easily. So a species' gain of Bader electrons overstates what the hole draws from the slab, most of all where its atom is bonded to the surface. A bond here is a distance within about 0.4 Å of the sum of two covalent radii.", "scale": "The calculation gives only differences, so each functional is made to match one measured line of each element, which no shift depends on: Si 2p3/2 at 107.1 eV in SiH4 gas (our estimate from the 107.3 eV that Ozaki et al., 2016 give for Si 2p, which we take for the doublet's centre); Cl 2p3/2 at 207.39 eV in HCl gas (as given by Beach, 1985); Rh 3d5/2 at 307.2 eV from the Fermi level in rhodium (as given by the X-Ray Data Booklet).", "known_errors": "Our lab check was on faces of metals, clean and with atoms or small molecules. r²SCAN missed 19 measured shifts of the substrate's own top atoms by 0.07 eV on average, or 20% of their mean size (RPBE by 0.06 eV and PBEsol by 0.06 eV), and by 0.1 at most, and had the right sign in 15 of the 15 of 0.2 eV or more. It missed 34 binding energies by 0.20 eV on average, or 0.05% (RPBE by 0.26 eV and PBEsol by 0.27 eV), and by 0.7 at most. In a change of those from one species or surface to another it missed by 0.29 eV, or 23% of the changes' mean size. That met our own marks. It had no case like this one, with such a species on this sort of substrate, so these values' errors may be larger. On the molecules by which we chose the PAW files, r²SCAN's shifts differed on average from those of all-electron PySCF, whose whole core relaxes, by 0.18 eV for Si (7%; 6 molecules; 0.11 eV in the final-state part alone) and 0.09 eV for Cl (3%; 7 molecules; 0.03 eV in the final-state part alone). No all-electron calculation has tested the frozen core of Rh. In tests on Al, Cu or Ru, a line moved by 0.02 eV on average and 0.07 at most with the holes twice as far apart, at the same coverage (6 holes, in PBEsol); by 0.01 eV on average and 0.02 at most with a finer k-mesh (6 holes, in PBEsol); by 0.04 eV on average and 0.14 at most with a cutoff of 600 eV and exact projectors (6 holes, in r²SCAN). At the top of a tall species the holes' distance moved one by 0.11 eV. No thicker slab of a metal was tested. No shift of a surface species from a free molecule was checked against measurements, and such a one also has the error of the face's vacuum level. The lines are for this coverage, and include the field of the species in the other cells. In three PBEsol tests outside metals, a quarter of the coverage moved a line by 0.14 to 0.37 eV, or 14 to 27% of the species' change to the vacuum level. A line also depends on its structure: bonds 0.02 Å shorter moved one molecule's Hf 4f by 0.22 eV.", "substrate": {"about": "Its own lines are of a hole in a supercell of 64 atoms of the bulk crystal, at the slab's calculated lattice. The scales' crystals have lattices of their own, so even a pure metal's line can differ a little from the one that sets its scale.", "binding_energy_eV": {"Rh 3d5/2": {"r²SCAN": 307.22, "RPBE": 307.22, "PBEsol": 307.22}}, "clean_face's_work_function_eV": {"r²SCAN": 5.14, "RPBE": 4.97, "PBEsol": 5.29}, "work_function_with_the_species_in_r²SCAN_eV": 5.25}, "lines": [{"line": "Si 2p3/2", "atom": "Si1", "which_is": "Si in Cl2Si, bonded to 2 Cl, and to 3 Rh of the surface", "atoms_like_it_with_itself": 2, "bond_lengths_ang": {"Cl": [2.05, 2.15], "surface Rh": [2.24, 2.28, 2.84]}, "height_over_the_clean_face's_outermost_heavy_atom_ang": 1.9, "binding_energy_eV": {"r²SCAN": 100.53, "RPBE": 100.52, "PBEsol": 100.58}, "shifts": [{"from": "free Si2Cl6's Si bonded to 3 Cl and Si", "eV": {"r²SCAN": -3.52, "RPBE": -3.47, "PBEsol": -3.18}, "initial-state_part_in_r²SCAN_eV": -0.78, "final-state_part_in_r²SCAN_eV": -2.74}], "in_r²SCAN": {"bader_charge_without_and_with_the_hole_e": [2.02, 1.0], "species'_gain_of_bader_electrons_with_the_hole": 1.6, "correction_for_the_hole's_images_already_included_eV": 0.0}}, {"line": "Cl 2p3/2", "atom": "Cl2", "which_is": "Cl, bonded to 3 Rh of the surface", "atoms_like_it_with_itself": 2, "bond_lengths_ang": {"surface Rh": [2.41, 2.45, 2.45]}, "height_over_the_clean_face's_outermost_heavy_atom_ang": 1.9, "binding_energy_eV": {"r²SCAN": 198.47, "RPBE": 198.55, "PBEsol": 198.62}, "shifts": [{"from": "free Si2Cl6's Cl bonded to Si", "eV": {"r²SCAN": -2.85, "RPBE": -2.82, "PBEsol": -2.52}, "initial-state_part_in_r²SCAN_eV": 0.52, "final-state_part_in_r²SCAN_eV": -3.37}], "in_r²SCAN": {"bader_charge_without_and_with_the_hole_e": [-0.39, 0.0], "species'_gain_of_bader_electrons_with_the_hole": 0.71, "correction_for_the_hole's_images_already_included_eV": 0.0}}, {"line": "Cl 2p3/2", "atom": "Cl3", "which_is": "Cl in Cl2Si, bonded to Si, and to Rh of the surface", "atoms_like_it_with_itself": 2, "bond_lengths_ang": {"Si": [2.15], "surface Rh": [2.58]}, "height_over_the_clean_face's_outermost_heavy_atom_ang": 2.6, "binding_energy_eV": {"r²SCAN": 198.8, "RPBE": 198.8, "PBEsol": 198.82}, "shifts": [{"from": "free Si2Cl6's Cl bonded to Si", "eV": {"r²SCAN": -2.52, "RPBE": -2.56, "PBEsol": -2.31}, "initial-state_part_in_r²SCAN_eV": 0.21, "final-state_part_in_r²SCAN_eV": -2.73}], "in_r²SCAN": {"bader_charge_without_and_with_the_hole_e": [-0.66, -0.07], "species'_gain_of_bader_electrons_with_the_hole": 0.84, "range_of_the_like_atoms'_initial-state_shifts_from_this_one_eV": [0.0, 0.08], "correction_for_the_hole's_images_already_included_eV": -0.02}}, {"line": "Cl 2p3/2", "atom": "Cl4", "which_is": "Cl in Cl2Si, bonded to Si", "atoms_like_it_with_itself": 2, "bond_lengths_ang": {"Si": [2.05]}, "height_over_the_clean_face's_outermost_heavy_atom_ang": 3.7, "binding_energy_eV": {"r²SCAN": 198.9, "RPBE": 198.9, "PBEsol": 198.91}, "shifts": [{"from": "free Si2Cl6's Cl bonded to Si", "eV": {"r²SCAN": -2.42, "RPBE": -2.46, "PBEsol": -2.22}, "initial-state_part_in_r²SCAN_eV": -0.25, "final-state_part_in_r²SCAN_eV": -2.17}], "in_r²SCAN": {"bader_charge_without_and_with_the_hole_e": [-0.73, -0.05], "species'_gain_of_bader_electrons_with_the_hole": 0.99, "range_of_the_like_atoms'_initial-state_shifts_from_this_one_eV": [0.0, 0.07], "correction_for_the_hole's_images_already_included_eV": -0.05}}, {"line": "Rh 3d5/2", "atom": "Rh5", "which_is": "surface Rh bonded to 9 Rh, and to Cl and Si of the species", "atoms_like_it_with_itself": 2, "bond_lengths_ang": {"Rh": "2.64 to 2.73", "species Cl": [2.58], "species Si": [2.84]}, "height_over_the_clean_face's_outermost_heavy_atom_ang": 0.1, "binding_energy_eV": {"r²SCAN": 306.89, "RPBE": 306.88, "PBEsol": 306.89}, "shifts": [{"from": "the substrate's own line", "eV": {"r²SCAN": -0.33, "RPBE": -0.34, "PBEsol": -0.33}, "initial-state_part_in_r²SCAN_eV": -0.39, "final-state_part_in_r²SCAN_eV": 0.06}], "in_r²SCAN": {"bader_charge_without_and_with_the_hole_e": [0.07, -0.06], "correction_for_the_hole's_images_already_included_eV": 0.0}}, {"line": "Rh 3d5/2", "atom": "Rh6", "which_is": "surface Rh bonded to 9 Rh, and to 2 Si of the species", "atoms_like_it_with_itself": 1, "bond_lengths_ang": {"Rh": "2.70 to 2.83", "species Si": [2.28, 2.28]}, "height_over_the_clean_face's_outermost_heavy_atom_ang": 0.2, "binding_energy_eV": {"r²SCAN": 307.42, "RPBE": 307.36, "PBEsol": 307.31}, "shifts": [{"from": "the substrate's own line", "eV": {"r²SCAN": 0.2, "RPBE": 0.14, "PBEsol": 0.09}, "initial-state_part_in_r²SCAN_eV": -0.23, "final-state_part_in_r²SCAN_eV": 0.43}], "in_r²SCAN": {"bader_charge_without_and_with_the_hole_e": [-0.68, -0.66], "correction_for_the_hole's_images_already_included_eV": 0.0}}, {"line": "Rh 3d5/2", "atom": "Rh7", "which_is": "surface Rh bonded to 9 Rh, and to Cl of the species", "atoms_like_it_with_itself": 6, "bond_lengths_ang": {"Rh": "2.65 to 2.71", "species Cl": [2.45]}, "height_over_the_clean_face's_outermost_heavy_atom_ang": 0.0, "binding_energy_eV": {"r²SCAN": 306.86, "RPBE": 306.86, "PBEsol": 306.87}, "shifts": [{"from": "the substrate's own line", "eV": {"r²SCAN": -0.36, "RPBE": -0.36, "PBEsol": -0.35}, "initial-state_part_in_r²SCAN_eV": -0.41, "final-state_part_in_r²SCAN_eV": 0.05}], "in_r²SCAN": {"bader_charge_without_and_with_the_hole_e": [0.09, -0.04], "range_of_the_like_atoms'_initial-state_shifts_from_this_one_eV": [-0.06, 0.08], "correction_for_the_hole's_images_already_included_eV": 0.0}}, {"line": "Rh 3d5/2", "atom": "Rh8", "which_is": "surface Rh bonded to 9 Rh, and to Si of the species", "atoms_like_it_with_itself": 2, "bond_lengths_ang": {"Rh": "2.63 to 2.72", "species Si": [2.24]}, "height_over_the_clean_face's_outermost_heavy_atom_ang": 0.0, "binding_energy_eV": {"r²SCAN": 307.04, "RPBE": 307.02, "PBEsol": 306.98}, "shifts": [{"from": "the substrate's own line", "eV": {"r²SCAN": -0.18, "RPBE": -0.2, "PBEsol": -0.23}, "initial-state_part_in_r²SCAN_eV": -0.46, "final-state_part_in_r²SCAN_eV": 0.28}], "in_r²SCAN": {"bader_charge_without_and_with_the_hole_e": [-0.43, -0.47], "correction_for_the_hole's_images_already_included_eV": 0.0}}], "agreement_of_the_functionals": {"shifts_whose_sign_they_agree_on": 7, "shifts_whose_sign_they_disagree_on": 0, "other_shifts_within_0.1_eV_of_zero_in_one_or_more": 1, "their_mean_span": "0.17 eV, or 11% of the shifts' mean size"}, "clean_face's_top_atoms'_binding_energies_in_r²SCAN_eV": ["Rh bonded to 9 Rh, 0.0 Å deep: 306.79", "Rh bonded to 12 Rh, 2.2 Å deep: 307.41"], "structure": {"about": "In Å, with z along the outward normal. The atoms with lines are numbered, and the rest of the species and the slab's nearest atoms follow.", "cell_ang": [[10.714, 0.0, 0.0], [-5.357, 9.279, 0.0], [0.0, 0.0, 21.0]], "atoms": ["Si1 0.00 0.00 0.00", "Cl2 3.85 -1.37 0.00", "Cl3 0.04 -2.02 0.73", "Cl4 -3.29 -0.48 1.75", "Rh5 -0.16 -2.16 -1.84", "Rh6 -1.53 0.20 -1.68", "Rh7 2.50 -2.15 -1.89", "Rh8 1.18 0.22 -1.90", "Si -3.05 0.54 -0.01", "Cl -3.02 2.58 0.68", "Cl -2.90 -3.77 0.00", "Cl 0.22 1.11 1.71", "Rh -4.24 0.20 -1.89", "Rh -4.22 -4.47 -1.88", "Rh 5.15 -2.12 -1.88", "Rh -1.52 -4.46 -1.87", "Rh 3.82 0.20 -1.88", "Rh -2.88 -2.15 -1.87", "Rh -2.89 2.56 -1.83", "Rh 2.49 2.49 -1.93", "Rh 1.15 -4.45 -1.93", "Rh 2.49 -3.67 -4.06", "Rh 2.51 0.97 -4.07", "Rh 1.15 -1.36 -4.05", "Rh -0.20 0.95 -4.06", "Rh -0.20 -3.67 -4.04", "Rh 3.83 -4.48 -1.94", "Rh 3.83 -1.36 -4.09", "Rh -0.18 2.53 -1.91", "Rh -1.53 -1.35 -4.01", "Rh -2.87 0.96 -4.05"]}, "run_times": ["the ground state of a slab in VASP, in PBEsol and then RPBE and then r²SCAN (72 atoms): 2,179 s on 16 vCPUs (AMD EPYC).", "a core hole of a slab in VASP, in PBEsol and then RPBE and then r²SCAN, 8 runs (72 atoms): 1,507 to 3,053 s each on 16 vCPUs (AMD EPYC, Intel Xeon)."]}